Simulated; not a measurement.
{"fragment": "NH3", "formula": "H3N", "covered_by": "N*, 12 in the cell, or 7.9 a nm²", "face": "TaSi₂(10-12)", "about": "Part of a network of reactions for the thermal atomic layer deposition of TaSi2 on itself. The slab was cut from the crystal at rev-vdW-DF2's lattice (a = 4.800, c = 6.586 Å), and is 7.6 Å thick, with its lowest 52% of atoms held and Si outermost. In rev-vdW-DF2 it had the lowest surface energy of 24 endings of 6 low-index faces that aren't polar, each in its smallest cell, at chemical potentials midway between those of the film's equilibria with its two neighbouring solids. In rev-vdW-DF2's tests of this slab with Cl, CO and an adatom, a finer k-mesh than the energies' moved an energy of adsorption by up to 0.009 eV (0.6%), a wider cell (where the site was the same) by 0.01 eV (0.7%), and more held layers by 0.06 eV (3.8%), where the percentages are of those energies' mean size.", "method": "Plane-wave PAW DFT in our DFT code. rev-vdW-DF2 made the structures and vibrations, from starts that learned potentials proposed, and r²SCAN+rVV10, optB88-vdW and RPBE are single points on those structures. optB88-vdW is close kin to rev-vdW-DF2, so their agreement shows little. RPBE has no dispersion, so it binds large fragments too weakly, to the slab and to each other. A star marks what is adsorbed. Energies are electronic, with no zero-point energy unless they say so. PET-MAD ran with D3 dispersion. The slab is Ta27Si60, with its lowest 45 atoms held, in a cell of 1.53 nm² by 25 Å, with a dipole correction. Its k-mesh is 2×2 shifted for structures and 3×3 shifted for energies, which are extrapolated from a Gaussian smearing of 0.2 eV. Each energy had a search for lower electronic states. rev-vdW-DF2's also tested for a magnet, and the other methods have spin only where it found one. In a bond or a structure the slab's atoms are marked (s) and the layer's (l), and z is from the slab's highest atom under the layer alone. Atoms count as bonded within 1.22 times the sum of their covalent radii plus 0.1 Å, and hollows of different stacking aren't told apart. Wavenumbers are with the slab held still, so by the reduced mass the stretch of a bond to one of its atoms is too low, by up to about half where that atom is much the lighter. The layer is held still too, so the stretch of a heavy atom's bond to one of its light atoms can be several times too low. The layer's copies are spectators, and whatever the equation names is added to them. Every structure has that same count, which stay whole on the slab but are arranged anew, and its energy is taken against the layer alone, as its own search arranged it, which needn't be the lowest way. What is added can squeeze the spectators into the rest of a small cell, which can cost more than on a wide face at this coverage. Only a metal atom that is added, bare or in a complex, may bond to spectators, and not if one of its ligands is their like. Any other bond to one counts as another species, and so as another step. Whether such a layer would form, or last at a process's temperature, isn't tested here.", "the_layer_alone_in_rev-vdW-DF2": {"copies_by_their_bonds": {"N to 1 Si and 2 Ta": 6, "N to 2 Si and 1 Ta": 5, "N to 2 Si": 1}, "copies_under_a_slab_atom": 1, "it_rebuilds_the_face": "It moves atoms of the slab by up to about 1.3 Å."}, "known_errors": ["Against 9 binding energies of H, O and small molecules on Ru, Rh and Ir, derived from measurements, the mean absolute error was 0.33 eV (29% of the mean size) in rev-vdW-DF2, 0.49 (43%) in r²SCAN+rVV10, 0.33 (29%) in optB88-vdW and 0.29 (25%) in RPBE. In rev-vdW-DF2, all of them were too strong. RPBE's error is mostly that of NH₃ and two alkanes, which it binds too weakly or not at all. In rev-vdW-DF2, 7 differences between them of over 0.2 eV (0.61 on average) were 25% off, and 100% had the right sign. So rev-vdW-DF2 missed our pass mark (0.2 eV and 25%, with differences under 50% off and 85% right in sign). Trends between faces are barely tested. No measured case had a halogen, a precursor or a large ligand, or was on Mo or a compound.", "That check is of clean faces. Among spectators only two values were checked, water's binding among O on Ru and CO's barrier to burning among O on Rh (with 0.44 of a layer, against the measured 0.5), and the mean absolute error was 0.18 eV (20% of the mean size) in rev-vdW-DF2, 0.33 (37%) in r²SCAN+rVV10, 0.18 (21%) in optB88-vdW and 0.27 (30%) in RPBE. These are too few for a pass.", "A lower arrangement may exist. A fragment that is no step's reactant has seldom had such a start.", "Of 161 random states and tops on covered faces, a search twice as long from another seed found one lower by over 0.1 eV for 29 (18%), by 1.12 eV at most, and only a higher one for 25. It found one for 1 of the 2 that had none.", "In 14 random cases with no spin in the narrower cells, VASP's r²SCAN+rVV10 gave the saddles' heights over their two ends within 0.008 eV of this program's on average (1.0% of their mean size), and 0.04 eV at worst."], "search": "The learned potential PET-MAD relaxed 118 starts, and then 64 changes to the lowest. Some were set aside, as two spectators came within bonding distance (5 starts); one of the slab's atoms left its site (1 start). Another learned potential relaxed the lowest again. DFT relaxed 4 of the proposed structures.", "reaction": "NH3(g) → NH3*", "its_energy_eV": {"covered": {"rev-vdW-DF2": -1.51, "r²SCAN+rVV10": -1.76, "optB88-vdW": -1.48, "RPBE": -1.02, "range": "0.74 eV, 51% of their mean size (0.28 eV without RPBE)", "signs": "agree"}, "clean": {"rev-vdW-DF2": -0.89, "r²SCAN+rVV10": -0.98, "optB88-vdW": -0.87, "RPBE": -0.45}}, "rise_from_the_clean_face_eV": {"rev-vdW-DF2": -0.63, "r²SCAN+rVV10": -0.79, "optB88-vdW": -0.6, "RPBE": -0.57, "range": "0.22 eV, 34% of their mean size (0.19 eV without RPBE)", "signs": "agree"}, "in_rev-vdW-DF2": {"bonded": "N to 1 Si", "bonded_on_the_clean_face": "N to 1 Ta", "bonds_to_the_slab_Å": {"N1–Si(s)": [1.89]}, "own_bonds_Å": {"N1–H2": 1.03, "N1–H3": 1.03, "N1–H4": 1.09}, "bader_charge_e": -0.02, "bader_charges_e": {"N1": -1.32, "H2": 0.41, "H3": 0.41, "H4": 0.49}, "work_function_eV": {"the_layer_alone": 4.95, "with_it": 4.38}, "to_the_nearest_spectators_Å": ["H4–N(l) 1.67", "N1–N(l) 2.91", "N1–N(l) 3.13"], "structure_Å": "N1 0.00 0.00 0.78; H2 0.22 0.86 1.30; H3 0.04 -0.81 1.41; H4 -1.02 0.06 0.38; Si(s) 1.18 -0.24 -0.68; N(l) -2.31 0.33 -0.63; N(l) 1.99 1.22 -0.97; N(l) -1.16 -2.33 -0.97"}, "notes_on_the_results": {"doubts": ["NH3*, with the layer, moves an atom of the slab by about 1.29 Å, so it doesn't simply lie on the face as that was cut."]}, "run_times": ["a search for a fragment's layers with the learned potential PET-MAD (117 atoms): 6,160 s on 16 vCPUs (AMD EPYC).", "anneals by molecular dynamics, and relaxations with a learned potential, and not DFT (99 atoms): 91 s on one shared H100.", "relaxations with a learned potential, and not DFT, 2 runs (99 to 103 atoms): 1 to 3 s each on one shared H100.", "rev-vdW-DF2 relaxation of a slab in our DFT code, 9 runs (99 to 103 atoms): 143 to 493 s each on 16 vCPUs (AMD EPYC, Intel Xeon).", "rev-vdW-DF2 single point on a slab in our DFT code, with a search for lower electronic states, 4 runs (99 to 103 atoms): 52 to 502 s each on 16 vCPUs (AMD EPYC, Intel Xeon).", "a search for a fragment's poses with the learned potential PET-MAD (91 atoms): 126 s on 16 vCPUs (AMD EPYC).", "a search for a fragment's poses among spectators with the learned potential PET-MAD (103 atoms): 868 s on 16 vCPUs (Intel Xeon).", "r²SCAN+rVV10 single point on a slab in our DFT code, with a search for lower electronic states, 2 runs (99 to 103 atoms): 295 to 493 s each on 16 vCPUs (Intel Xeon).", "optB88-vdW single point on a slab in our DFT code, with a search for lower electronic states, 2 runs (99 to 103 atoms): 116 to 146 s each on 16 vCPUs (Intel Xeon).", "RPBE single point on a slab in our DFT code, with a search for lower electronic states, 2 runs (99 to 103 atoms): 117 to 253 s each on 16 vCPUs (Intel Xeon).", "rev-vdW-DF2 force constants of an adsorbate by finite differences in our DFT code (103 atoms): 657 s on 16 vCPUs (Intel Xeon)."]}